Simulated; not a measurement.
{"formula": "Ti5Ge3", "space_group": "P6_3/mcm", "property": "vacancy", "of": {"defect": "Ge vacancy", "charge": 0}, "method": {"name": "r²SCAN supercell, relaxed in a fixed cell", "program": "dft", "known_error": "In 25 pure metals the vacancy's energy was 0.3 eV from the measured one on average and up to 1.1 eV off; no alloy or metallic compound was checked, and of magnetic compounds only two oxides, whose O vacancies were 0.3 and 0.9 eV too high."}, "notes": ["It is in a supercell of 96 atoms that repeats every 10.4 Å.", "In the compound the chemical potential of Ge is at most its element's, and wherever it is lower, the vacancy costs less by as much."], "caution": "Some of these results are doubtful; see the notes after them.", "structure": {"cell": {"a": 7.549, "c": 5.194}, "sites": [["Ti", "4d", "1/3", "2/3", 0], ["Ti", "6g", 0.251, 0, 0.25], ["Ge", "6g", 0.6108, 0, 0.25]], "relaxed_in": "r²SCAN", "starting_structure": "a measured one from the Crystallography Open Database"}, "values": {"formation_energy_with_its_atom_put_in_its_element_eV": 3.97, "the_same_with_no_atom_moved_eV": 4.15, "element_as": "Ge (space group Fd-3m)", "change_of_net_moment_muB": null}, "ground_state": {"method": "r²SCAN", "program": "dft", "energy_above_hull_meV_per_atom": 0, "magnetic_order": "none"}, "notes_on_the_results": {"notes": ["Relaxing moves the nearest atoms: 9 Ti by between 0.11 Å inwards and 0.12 Å outwards; 2 Ge by 0.01 Å inwards on average.", "Some of its spins oppose each other, with up to 0.5 μB on one atom.", "A learned potential (PET-OMat) gave DFT its first guess, and found no other low minimum by pushing the atoms around this vacancy.", "It came out with a moment of 1.2 μB, which isn't settled, since r²SCAN gives false moments to some non-magnetic metals."]}, "run_times": {"this_property": ["The learned potential PET-OMat, relaxations of a supercell with a vacancy (95 atoms, 1 defect position): 27 s on 16 vCPUs (Intel Xeon).", "r²SCAN relaxation in a fixed cell, 3 runs (12 k-points, 4 steps): from 10 min (96 atoms) to 36 min (95 atoms, spin-polarised) on 16 vCPUs, summing to 64 min.", "r²SCAN single point, with its SCF unconverged, 2 runs (95 atoms, 12 k-points, spin-polarised): 29 to 47 min each on 16 vCPUs.", "r²SCAN single point, 3 runs (95 atoms, spin-polarised): from 66 min (12 k-points) to 4.5 h (150 k-points) on 32 vCPUs, summing to 7.3 h.", "r²SCAN single point (16 atoms, 72 k-points): 18 s on 4 vCPUs (Intel Xeon).", "r²SCAN single point, 2 runs: 23 s (16 atoms, 900 k-points) and 41 min (95 atoms, 12 k-points, spin-polarised) on 16 vCPUs.", "Together these used 282 vCPU-hours.", "Its runs, timed or not, include those on the perfect crystal, but not any shared ones behind its element's energy."]}}